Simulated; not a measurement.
{"material": "ErAu on 3C-SiC(001)", "family": "contacts to silicon carbide", "design": {"semiconductor": "3C-SiC", "face": "(001)", "contact": "ErAu"}, "name": "ErAu on 3C-SiC(001)", "semiconductor": "3C-SiC", "semiconductor_face": "(001)", "contact": "ErAu", "contact_structure": "relaxed from COD 1510124", "contact_space_group": "Pm-3m", "spin": "none, so any magnetic order is left out", "terminating_element": null, "segregated_element": null, "method": "Periodic cells of alternating semiconductor and contact, each with two interfaces and its own orientation of the contact, which takes the strain. The learned potential PET-MAD chose each cell's endings and arrangement. Our DFT code then relaxed all but the semiconductor's middle in r²SCAN (PAW, 480 eV). A barrier joins r²SCAN's Fermi level to the bulk's HSE06 band edges through the electrostatic potential in that middle, with spin–orbit coupling in the valence edge. It and the interface energy are means of the cell's two interfaces. The interface energy is against the bulk semiconductor and the strained contact, whose strain energy is the learned potential's, at the chemical potentials given, which are in the middle of any range that is left free, and against the pure element for any added atoms. That with no reservoir has each cell at the potentials that favour it least, of those that the two crystals allow. A relaxation has settled once its forces are under 0.12 eV/Å and the next step promises under 0.03 eV, or once they are under 0.35 eV/Å and two steps have gained under 0.03 eV.", "check_against_measurements": {"summary": "This method failed its comparison with measurements on such contacts. Against 8 published barriers of cleanly laid or reacted contacts on bare 6H-SiC, it was 0.39 eV off (root mean square), and 0.18 eV too high on average. Seven more, on oxygen-covered 3C-SiC, were 0.71 eV too low. Over all 15, the difference between two contacts was 0.51 eV off, which is worse than the 0.41 eV of predicting none, and had the right sign in only 12 of 23 pairs that differ by 0.2 eV or more. Most compounds, and interface energies, are unchecked. The calculated gaps are 0.11 to 0.14 eV under the measured ones in Hara's thesis (Kyoto University). So these values are this method's, and aren't known to be a real contact's.", "properties": {}}, "known_limit": "Where our DFT code holds a lanthanide's 4f shell in the core, it uses pslibrary's PAW files with an added f projector. That projector was set by agreement with VASP, so a repeat in VASP isn't wholly independent.", "notes": ["the 4f electrons of Er are held in the core, as for a trivalent atom", "every interface is clean and at 0 K; the search lets the outer 3 to 4 Å of each crystal mix, which for a reactive metal can take up most or all of the contact, as that may be only 11 Å thick", "the search is short and can miss the lowest arrangement, and the barriers have no image lowering or band bending", "the k-mesh is shifted to leave out the zone's centre, so states at a band's very edge aren't sampled; a negative barrier means that the Fermi level lies in the band, and its size is rough", "VASP supplied the band edges' small steps from the k-mesh to the true extrema, and the spin–orbit shift", "the learned potential was given Y in place of Er"], "electron_barrier_eV": 0.37, "hole_barrier_eV": 1.85, "hse06_band_gap_eV": 2.22, "interface_energy_J_per_m2": 1.78, "interface_energy_with_no_reservoir_J_per_m2": 2.41, "values_are": "means over the cells", "cells_without_a_result": 0, "barrier_standard_error_eV": 0.19, "barrier_standard_error_is": "from the 0.27 eV by which such a contact's cells usually scatter", "chemical_potentials_against_the_elements_eV": {"Si": -0.36, "C": -0.36, "Er": -0.97, "Au": -0.97}, "cells": [{"contact_face": "(110)", "contact_strains_percent": [6.7, 0.5], "area_angstrom2": 56.9, "formula": "C54Au18Er18Si60", "electron_barrier_eV": 0.48, "hole_barrier_eV": 1.74, "interface_energy_J_per_m2": 1.87, "k_mesh": [4, 4, 1], "largest_force_eV_per_angstrom": 0.107, "relaxation_settled": true, "thickest_mixed_layer_angstrom": 0.0, "contact_atoms": 36, "contact_atoms_over_3.6_angstrom_from_the_semiconductors": 24, "structure_from_the_learned_potential": {"lattice_angstrom": [[6.157, 0.0, 0.0], [0.0, 9.236, 0.0], [-1.405, -0.066, 36.538]], "species": ["Au", "Er", "Er", "Au", "Au", "Er", "Au", "Au", "Au", "Er", "Er", "Er", "Si", "Si", "Si", "Si", "Si", "Si", "C", "C", "C", "C", "C", "C", "Si", "Si", "Si", "Si", "Si", "Si", "C", "C", "C", "C", "C", "C", "Si", "Si", "Si", "Si", "Si", "Si", "C", "C", "C", "C", "C", "C", "Si", "Si", "Si", "Si", "Si", "Si", "C", "C", "C", "C", "C", "C", "Si", "Si", "Si", "Si", "Si", "Si", "C", "C", "C", "C", "C", "C", "Si", "Si", "Si", "Si", "Si", "Si", "C", "C", "C", "C", "C", "C", "Si", "Si", "Si", "Si", "Si", "Si", "C", "C", "C", "C", "C", "C", "Si", "Si", "Si", "Si", "Si", "Si", "C", "C", "C", "C", "C", "C", "Si", "Si", "Si", "Si", "Si", "Si", "C", "C", "C", "C", "C", "C", "Si", "Si", "Si", "Si", "Si", "Si", "Au", "Er", "Au", "Au", "Er", "Er", "Er", "Er", "Er", "Au", "Au", "Au", "Er", "Au", "Er", "Au", "Er", "Au", "Er", "Au", "Er", "Au", "Er", "Au"], "cartesian_positions_angstrom": [[2.968, 7.498, -15.096], [1.865, 4.602, -15.148], [4.225, 1.68, -15.132], [5.034, 4.584, -14.959], [1.086, 1.532, -14.929], [-0.099, 7.78, -14.964], [3.038, 3.128, -12.936], [0.87, 6.068, -12.709], [5.306, 0.29, -12.648], [3.844, 6.08, -12.538], [2.368, 0.037, -12.597], [0.008, 3.128, -12.164], [1.857, 4.719, -10.373], [4.305, 1.45, -10.367], [1.238, 7.658, -10.341], [4.922, 7.763, -10.337], [1.791, 1.534, -10.29], [4.368, 4.615, -10.266], [1.538, 3.12, -9.316], [4.611, 3.036, -9.301], [1.546, 9.218, -9.248], [4.612, 6.19, -9.257], [4.618, 9.237, -9.21], [1.541, 6.172, -9.221], [6.157, 3.08, -8.211], [3.074, 3.081, -8.174], [0.006, 0.016, -8.162], [6.155, 6.152, -8.17], [3.079, 6.197, -8.161], [3.077, 9.208, -8.154], [0.008, 1.562, -7.093], [3.082, 4.626, -7.096], [6.148, 4.604, -7.1], [3.071, 1.541, -7.09], [0.0, 7.7, -7.081], [3.078, 7.7, -7.049], [4.619, 1.546, -5.996], [1.536, 4.616, -5.999], [4.618, 4.616, -5.993], [1.538, 1.547, -5.988], [1.534, 7.697, -5.979], [4.623, 7.699, -5.981], [1.54, 3.083, -4.902], [1.536, 6.153, -4.902], [1.537, 0.006, -4.9], [4.617, 3.08, -4.903], [4.619, 6.155, -4.901], [4.62, 0.007, -4.902], [3.079, 0.0, -3.81], [3.079, 3.079, -3.81], [3.079, 6.157, -3.81], [6.157, 0.0, -3.81], [6.157, 3.079, -3.81], [6.157, 6.157, -3.81], [3.079, 1.539, -2.721], [3.079, 4.618, -2.721], [3.079, 7.696, -2.721], [6.157, 1.539, -2.721], [6.157, 4.618, -2.721], [6.157, 7.696, -2.721], [4.618, 7.696, -1.633], [4.618, 1.539, -1.633], [4.618, 4.618, -1.633], [1.539, 7.696, -1.633], [1.539, 1.539, -1.633], [1.539, 4.618, -1.633], [4.618, 0.0, -0.544], [4.618, 3.079, -0.544], [4.618, 6.157, -0.544], [1.539, 0.0, -0.544], [1.539, 3.079, -0.544], [1.539, 6.157, -0.544], [0.0, 6.157, 0.544], [0.0, 0.0, 0.544], [0.0, 3.079, 0.544], [3.079, 6.157, 0.544], [3.079, 0.0, 0.544], [3.079, 3.079, 0.544], [0.0, 7.696, 1.633], [0.0, 1.539, 1.633], [0.0, 4.618, 1.633], [3.079, 7.696, 1.633], [3.079, 1.539, 1.633], [3.079, 4.618, 1.633], [1.539, 4.618, 2.721], [1.539, 7.696, 2.721], [1.539, 1.539, 2.721], [4.618, 4.618, 2.721], [4.618, 7.696, 2.721], [4.618, 1.539, 2.721], [1.539, 6.157, 3.81], [1.539, 0.0, 3.81], [1.539, 3.079, 3.81], [4.618, 6.157, 3.81], [4.618, 0.0, 3.81], [4.618, 3.079, 3.81], [3.082, 3.076, 4.895], [3.079, 6.16, 4.898], [3.08, -0.005, 4.898], [6.155, 3.079, 4.896], [6.156, 6.156, 4.901], [6.157, -0.007, 4.9], [3.078, 4.619, 5.981], [-0.0, 1.535, 5.981], [3.085, 1.533, 5.986], [6.151, 4.62, 5.993], [3.08, 7.697, 6.006], [6.156, 7.689, 6.01], [1.535, 1.541, 7.058], [1.546, 4.611, 7.064], [4.629, 1.534, 7.073], [4.604, 4.616, 7.078], [1.544, 7.692, 7.098], [4.616, 7.692, 7.104], [1.536, 3.074, 8.138], [4.617, 3.072, 8.154], [1.539, 0.013, 8.163], [1.554, 6.138, 8.174], [4.644, -0.002, 8.192], [4.584, 6.152, 8.199], [3.072, 2.945, 9.233], [6.161, 3.196, 9.24], [6.16, 6.02, 9.249], [3.075, 0.168, 9.255], [0.039, 0.036, 9.3], [3.05, 6.1, 9.333], [5.858, 1.655, 11.266], [4.707, 7.733, 11.296], [3.416, 4.458, 11.272], [1.71, 7.673, 11.383], [0.477, 4.679, 11.708], [2.615, 1.528, 11.749], [0.569, 9.054, 13.938], [2.831, 6.146, 13.909], [4.862, 2.939, 14.048], [5.794, 6.236, 14.136], [3.696, 9.193, 14.128], [1.809, 3.314, 14.107], [0.64, 4.701, 16.511], [3.705, 4.475, 16.431], [2.537, 1.523, 16.44], [5.653, 1.251, 16.492], [4.672, 7.659, 16.577], [1.621, 7.599, 16.502], [4.812, 2.973, 18.865], [1.723, 3.149, 18.914], [0.716, 9.174, 19.09], [3.779, 9.326, 18.939], [2.794, 6.041, 19.044], [5.867, 6.324, 19.042]]}, "structure_relaxed_in_r2scan": {"lattice_angstrom": [[6.157, 0.0, 0.0], [0.0, 9.236, 0.0], [-1.46, -0.074, 36.129]], "species": ["Au", "Er", "Er", "Au", "Au", "Er", "Au", "Au", "Au", "Er", "Er", "Er", "Si", "Si", "Si", "Si", "Si", "Si", "C", "C", "C", "C", "C", "C", "Si", "Si", "Si", "Si", "Si", "Si", "C", "C", "C", "C", "C", "C", "Si", "Si", "Si", "Si", "Si", "Si", "C", "C", "C", "C", "C", "C", "Si", "Si", "Si", "Si", "Si", "Si", "C", "C", "C", "C", "C", "C", "Si", "Si", "Si", "Si", "Si", "Si", "C", "C", "C", "C", "C", "C", "Si", "Si", "Si", "Si", "Si", "Si", "C", "C", "C", "C", "C", "C", "Si", "Si", "Si", "Si", "Si", "Si", "C", "C", "C", "C", "C", "C", "Si", "Si", "Si", "Si", "Si", "Si", "C", "C", "C", "C", "C", "C", "Si", "Si", "Si", "Si", "Si", "Si", "C", "C", "C", "C", "C", "C", "Si", "Si", "Si", "Si", "Si", "Si", "Au", "Er", "Au", "Au", "Er", "Er", "Er", "Er", "Er", "Au", "Au", "Au", "Er", "Au", "Er", "Au", "Er", "Au", "Er", "Au", "Er", "Au", "Er", "Au"], "cartesian_positions_angstrom": [[3.017, 7.418, -14.966], [1.899, 4.655, -15.079], [4.197, 1.699, -15.037], [5.118, 4.49, -14.882], [1.074, 1.417, -14.852], [-0.099, 7.828, -14.864], [3.025, 3.165, -12.934], [0.969, 6.059, -12.688], [5.361, 0.488, -12.549], [3.926, 6.059, -12.493], [2.431, 0.014, -12.558], [0.041, 3.2, -12.233], [1.879, 4.728, -10.388], [4.304, 1.44, -10.37], [1.254, 7.675, -10.361], [4.899, 7.751, -10.356], [1.749, 1.525, -10.321], [4.401, 4.595, -10.28], [1.541, 3.119, -9.333], [4.602, 3.018, -9.298], [1.525, 9.233, -9.24], [4.624, 6.168, -9.254], [4.601, 9.227, -9.222], [1.55, 6.178, -9.241], [6.157, 3.075, -8.22], [3.068, 3.073, -8.175], [-0.011, 0.017, -8.164], [6.167, 6.144, -8.179], [3.085, 6.196, -8.17], [3.062, 9.202, -8.158], [0.003, 1.559, -7.09], [3.081, 4.622, -7.098], [6.152, 4.601, -7.1], [3.066, 1.535, -7.087], [-0.002, 7.695, -7.086], [3.076, 7.696, -7.049], [4.615, 1.547, -5.997], [1.537, 4.613, -6.0], [4.618, 4.614, -5.998], [1.534, 1.543, -5.989], [1.531, 7.695, -5.984], [4.623, 7.696, -5.985], [1.54, 3.08, -4.901], [1.536, 6.152, -4.903], [1.536, 0.002, -4.899], [4.616, 3.08, -4.902], [4.62, 6.153, -4.902], [4.62, 0.005, -4.903], [3.079, 0.0, -3.81], [3.079, 3.079, -3.81], [3.079, 6.157, -3.81], [6.157, 0.0, -3.81], [6.157, 3.079, -3.81], [6.157, 6.157, -3.81], [3.079, 1.539, -2.721], [3.079, 4.618, -2.721], [3.079, 7.696, -2.721], [6.157, 1.539, -2.721], [6.157, 4.618, -2.721], [6.157, 7.696, -2.721], [4.618, 7.696, -1.633], [4.618, 1.539, -1.633], [4.618, 4.618, -1.633], [1.539, 7.696, -1.633], [1.539, 1.539, -1.633], [1.539, 4.618, -1.633], [4.618, 0.0, -0.544], [4.618, 3.079, -0.544], [4.618, 6.157, -0.544], [1.539, 0.0, -0.544], [1.539, 3.079, -0.544], [1.539, 6.157, -0.544], [0.0, 6.157, 0.544], [0.0, 0.0, 0.544], [0.0, 3.079, 0.544], [3.079, 6.157, 0.544], [3.079, 0.0, 0.544], [3.079, 3.079, 0.544], [0.0, 7.696, 1.633], [0.0, 1.539, 1.633], [0.0, 4.618, 1.633], [3.079, 7.696, 1.633], [3.079, 1.539, 1.633], [3.079, 4.618, 1.633], [1.539, 4.618, 2.721], [1.539, 7.696, 2.721], [1.539, 1.539, 2.721], [4.618, 4.618, 2.721], [4.618, 7.696, 2.721], [4.618, 1.539, 2.721], [1.539, 6.157, 3.81], [1.539, 0.0, 3.81], [1.539, 3.079, 3.81], [4.618, 6.157, 3.81], [4.618, 0.0, 3.81], [4.618, 3.079, 3.81], [3.079, 3.076, 4.899], [3.078, 6.163, 4.903], [3.078, -0.003, 4.905], [6.157, 3.083, 4.9], [6.158, 6.162, 4.907], [6.159, -0.007, 4.905], [3.078, 4.622, 5.982], [0.004, 1.536, 5.979], [3.08, 1.535, 5.992], [6.155, 4.627, 5.997], [3.076, 7.699, 6.012], [6.161, 7.693, 6.02], [1.532, 1.541, 7.074], [1.549, 4.617, 7.075], [4.633, 1.548, 7.069], [4.604, 4.618, 7.078], [1.546, 7.694, 7.127], [4.613, 7.699, 7.108], [1.538, 3.079, 8.142], [4.623, 3.081, 8.153], [1.54, 0.018, 8.206], [1.553, 6.136, 8.212], [4.636, 0.016, 8.181], [4.593, 6.156, 8.202], [3.076, 2.948, 9.233], [6.165, 3.228, 9.251], [6.148, 5.979, 9.279], [3.099, 0.22, 9.272], [0.01, 0.016, 9.325], [3.069, 6.074, 9.362], [5.905, 1.666, 11.287], [4.711, 7.744, 11.317], [3.357, 4.421, 11.292], [1.713, 7.466, 11.574], [0.33, 4.666, 11.75], [2.629, 1.529, 11.734], [0.639, 9.079, 13.888], [2.863, 6.085, 13.879], [4.846, 2.835, 14.02], [5.808, 6.397, 14.061], [3.73, 9.249, 14.064], [1.772, 3.353, 13.984], [0.566, 4.73, 16.364], [3.669, 4.335, 16.339], [2.516, 1.552, 16.34], [5.682, 1.123, 16.392], [4.628, 7.688, 16.44], [1.601, 7.501, 16.351], [4.861, 2.897, 18.675], [1.756, 3.271, 18.684], [0.756, 9.112, 18.862], [3.792, 9.406, 18.744], [2.806, 6.007, 18.79], [5.822, 6.415, 18.825]]}}, {"contact_face": "(100)", "contact_strains_percent": [-2.6, -2.6], "area_angstrom2": 47.4, "formula": "C45Au12Er16Si50", "electron_barrier_eV": 0.27, "hole_barrier_eV": 1.95, "interface_energy_J_per_m2": 1.69, "k_mesh": [4, 4, 1], "largest_force_eV_per_angstrom": 0.099, "relaxation_settled": true, "thickest_mixed_layer_angstrom": 0.0, "contact_atoms": 28, "contact_atoms_over_3.6_angstrom_from_the_semiconductors": 20, "structure_from_the_learned_potential": {"lattice_angstrom": [[3.079, 6.157, 0.0], [-6.157, 3.079, 0.0], [1.629, -0.383, 35.464]], "species": ["Au", "Au", "Au", "Au", "Er", "Er", "Er", "Er", "Si", "Si", "Si", "Si", "Si", "C", "C", "C", "C", "C", "Si", "Si", "Si", "Si", "Si", "C", "C", "C", "C", "C", "Si", "Si", "Si", "Si", "Si", "C", "C", "C", "C", "C", "Si", "Si", "Si", "Si", "Si", "C", "C", "C", "C", "C", "Si", "Si", "Si", "Si", "Si", "C", "C", "C", "C", "C", "Si", "Si", "Si", "Si", "Si", "C", "C", "C", "C", "C", "Si", "Si", "Si", "Si", "Si", "C", "C", "C", "C", "C", "Si", "Si", "Si", "Si", "Si", "C", "C", "C", "C", "C", "Si", "Si", "Si", "Si", "Si", "C", "C", "C", "C", "C", "Si", "Si", "Si", "Si", "Si", "Er", "Er", "Er", "Er", "Au", "Au", "Au", "Au", "Er", "Er", "Er", "Er", "Au", "Au", "Au", "Au", "Er", "Er", "Er", "Er"], "cartesian_positions_angstrom": [[1.528, 6.531, -14.889], [-2.725, 4.864, -14.742], [-1.375, 7.774, -14.522], [0.042, 3.072, -14.208], [-0.157, 5.641, -12.741], [0.205, 0.43, -12.653], [-2.514, 2.926, -12.506], [-3.589, 6.266, -12.344], [-1.514, 7.706, -10.434], [1.294, 4.725, -10.325], [-1.333, 1.448, -10.328], [-1.33, 4.677, -10.326], [-4.828, 4.557, -10.3], [1.542, 3.096, -9.333], [-1.541, 3.074, -9.326], [-4.622, 3.038, -9.236], [-1.537, 6.203, -9.252], [1.536, 6.161, -9.172], [-3.084, 6.171, -8.196], [-3.069, 3.077, -8.19], [-0.002, 3.082, -8.194], [-3.075, 9.206, -8.128], [-0.009, 6.191, -8.13], [-3.079, 4.625, -7.115], [-0.008, 4.616, -7.093], [0.007, 1.547, -7.094], [-3.075, 1.565, -7.068], [-3.084, 7.676, -7.066], [-1.546, 4.619, -5.997], [-4.612, 4.623, -5.997], [-1.534, 1.548, -5.985], [1.532, 4.613, -5.985], [-1.539, 7.699, -5.979], [-4.619, 3.085, -4.903], [1.539, 3.076, -4.902], [1.539, 6.159, -4.906], [-1.54, 3.085, -4.902], [-1.538, 6.156, -4.903], [0.0, 6.157, -3.81], [-3.079, 3.079, -3.81], [-3.079, 6.157, -3.81], [0.0, 0.0, -3.81], [0.0, 3.079, -3.81], [-3.079, 1.539, -2.721], [-3.079, 4.618, -2.721], [-3.079, 7.696, -2.721], [0.0, 1.539, -2.721], [0.0, 4.618, -2.721], [1.539, 4.618, -1.633], [-1.539, 1.539, -1.633], [-1.539, 4.618, -1.633], [-1.539, 7.696, -1.633], [-4.618, 4.618, -1.633], [1.539, 6.157, -0.544], [-1.539, 3.079, -0.544], [-1.539, 6.157, -0.544], [-4.618, 3.079, -0.544], [1.539, 3.079, -0.544], [-3.079, 6.157, 0.544], [0.0, 0.0, 0.544], [0.0, 3.079, 0.544], [0.0, 6.157, 0.544], [-3.079, 3.079, 0.544], [-3.079, 7.696, 1.633], [0.0, 1.539, 1.633], [0.0, 4.618, 1.633], [-3.079, 1.539, 1.633], [-3.079, 4.618, 1.633], [-1.539, 4.618, 2.721], [-1.539, 7.696, 2.721], [-4.618, 4.618, 2.721], [1.539, 4.618, 2.721], [-1.539, 1.539, 2.721], [-1.539, 6.157, 3.81], [-4.618, 3.079, 3.81], [1.539, 3.079, 3.81], [1.539, 6.157, 3.81], [-1.539, 3.079, 3.81], [-0.006, 3.083, 4.893], [-0.002, 6.161, 4.902], [-3.076, 3.07, 4.903], [-3.073, 6.149, 4.893], [0.0, -0.001, 4.888], [-0.023, 1.542, 5.974], [-3.057, 7.692, 5.974], [-3.075, 4.608, 5.998], [-0.003, 4.623, 5.999], [0.003, 7.693, 6.019], [-4.65, 4.61, 7.037], [1.57, 4.622, 7.038], [-1.54, 4.614, 7.1], [-1.53, 1.54, 7.102], [-1.544, 7.682, 7.098], [1.54, 3.077, 8.08], [-4.663, 3.078, 8.143], [1.578, 6.151, 8.161], [-1.527, 3.067, 8.24], [-1.548, 6.154, 8.233], [-3.144, 3.287, 9.205], [0.053, 5.934, 9.232], [0.103, 3.32, 9.232], [-3.171, 5.944, 9.235], [-3.073, 9.197, 9.336], [-1.438, 2.037, 11.245], [-1.703, 7.133, 11.408], [-4.198, 4.41, 11.557], [0.999, 4.757, 11.666], [-1.568, 4.577, 13.112], [-3.018, 9.079, 13.402], [0.242, 7.304, 13.637], [-4.256, 6.15, 13.808], [1.006, 5.246, 15.494], [-2.033, 6.781, 15.412], [-0.535, 2.217, 15.16], [-3.62, 3.625, 15.158], [-2.917, 1.514, 17.293], [-5.784, 3.032, 17.13], [-1.463, 4.416, 17.114], [-4.299, 5.841, 17.207], [0.997, 5.223, 18.899], [-2.137, 6.788, 19.203], [-0.522, 2.21, 18.948], [-3.566, 3.695, 19.209]]}, "structure_relaxed_in_r2scan": {"lattice_angstrom": [[3.079, 6.157, 0.0], [-6.157, 3.079, 0.0], [1.638, -0.441, 35.16]], "species": ["Au", "Au", "Au", "Au", "Er", "Er", "Er", "Er", "Si", "Si", "Si", "Si", "Si", "C", "C", "C", "C", "C", "Si", "Si", "Si", "Si", "Si", "C", "C", "C", "C", "C", "Si", "Si", "Si", "Si", "Si", "C", "C", "C", "C", "C", "Si", "Si", "Si", "Si", "Si", "C", "C", "C", "C", "C", "Si", "Si", "Si", "Si", "Si", "C", "C", "C", "C", "C", "Si", "Si", "Si", "Si", "Si", "C", "C", "C", "C", "C", "Si", "Si", "Si", "Si", "Si", "C", "C", "C", "C", "C", "Si", "Si", "Si", "Si", "Si", "C", "C", "C", "C", "C", "Si", "Si", "Si", "Si", "Si", "C", "C", "C", "C", "C", "Si", "Si", "Si", "Si", "Si", "Er", "Er", "Er", "Er", "Au", "Au", "Au", "Au", "Er", "Er", "Er", "Er", "Au", "Au", "Au", "Au", "Er", "Er", "Er", "Er"], "cartesian_positions_angstrom": [[1.51, 6.62, -14.831], [-2.67, 4.895, -14.731], [-1.383, 7.751, -14.36], [-0.017, 3.023, -14.058], [-0.158, 5.58, -12.725], [0.178, 0.404, -12.597], [-2.519, 2.888, -12.506], [-3.63, 6.261, -12.38], [-1.548, 7.698, -10.433], [1.334, 4.722, -10.343], [-1.355, 1.454, -10.336], [-1.34, 4.665, -10.341], [-4.834, 4.561, -10.313], [1.544, 3.093, -9.324], [-1.54, 3.071, -9.312], [-4.62, 3.047, -9.231], [-1.534, 6.185, -9.246], [1.537, 6.16, -9.175], [-3.08, 6.162, -8.196], [-3.072, 3.075, -8.19], [0.0, 3.081, -8.192], [-3.073, 9.207, -8.133], [-0.01, 6.185, -8.136], [-3.078, 4.62, -7.102], [-0.005, 4.614, -7.085], [0.007, 1.545, -7.086], [-3.074, 1.558, -7.064], [-3.082, 7.676, -7.064], [-1.544, 4.617, -5.996], [-4.612, 4.62, -5.996], [-1.534, 1.546, -5.986], [1.535, 4.612, -5.986], [-1.539, 7.696, -5.982], [-4.619, 3.082, -4.901], [1.539, 3.076, -4.899], [1.54, 6.158, -4.902], [-1.54, 3.083, -4.899], [-1.537, 6.154, -4.9], [0.0, 6.157, -3.81], [-3.079, 3.079, -3.81], [-3.079, 6.157, -3.81], [0.0, 0.0, -3.81], [0.0, 3.079, -3.81], [-3.079, 1.539, -2.721], [-3.079, 4.618, -2.721], [-3.079, 7.696, -2.721], [0.0, 1.539, -2.721], [0.0, 4.618, -2.721], [1.539, 4.618, -1.633], [-1.539, 1.539, -1.633], [-1.539, 4.618, -1.633], [-1.539, 7.696, -1.633], [-4.618, 4.618, -1.633], [1.539, 6.157, -0.544], [-1.539, 3.079, -0.544], [-1.539, 6.157, -0.544], [-4.618, 3.079, -0.544], [1.539, 3.079, -0.544], [-3.079, 6.157, 0.544], [0.0, 0.0, 0.544], [0.0, 3.079, 0.544], [0.0, 6.157, 0.544], [-3.079, 3.079, 0.544], [-3.079, 7.696, 1.633], [0.0, 1.539, 1.633], [0.0, 4.618, 1.633], [-3.079, 1.539, 1.633], [-3.079, 4.618, 1.633], [-1.539, 4.618, 2.721], [-1.539, 7.696, 2.721], [-4.618, 4.618, 2.721], [1.539, 4.618, 2.721], [-1.539, 1.539, 2.721], [-1.539, 6.157, 3.81], [-4.618, 3.079, 3.81], [1.539, 3.079, 3.81], [1.539, 6.157, 3.81], [-1.539, 3.079, 3.81], [-0.005, 3.083, 4.898], [-0.001, 6.162, 4.906], [-3.077, 3.073, 4.906], [-3.074, 6.153, 4.898], [-0.0, -0.0, 4.895], [-0.02, 1.542, 5.979], [-3.062, 7.692, 5.98], [-3.075, 4.612, 5.998], [-0.003, 4.624, 5.999], [0.0, 7.696, 6.014], [-4.647, 4.612, 7.049], [1.566, 4.627, 7.056], [-1.538, 4.618, 7.104], [-1.537, 1.542, 7.109], [-1.545, 7.691, 7.105], [1.539, 3.078, 8.096], [-4.648, 3.081, 8.15], [1.563, 6.154, 8.167], [-1.526, 3.076, 8.234], [-1.548, 6.158, 8.226], [-3.131, 3.29, 9.234], [0.041, 5.954, 9.261], [0.096, 3.27, 9.265], [-3.164, 5.962, 9.25], [-3.078, 9.267, 9.348], [-1.438, 2.088, 11.338], [-1.751, 7.151, 11.419], [-4.215, 4.45, 11.518], [0.924, 4.778, 11.665], [-1.625, 4.66, 12.998], [-3.045, 9.096, 13.259], [0.233, 7.266, 13.661], [-4.211, 6.172, 13.78], [1.033, 5.248, 15.418], [-2.031, 6.803, 15.358], [-0.486, 2.214, 15.083], [-3.59, 3.618, 15.072], [-2.932, 1.451, 17.27], [-5.796, 3.09, 16.906], [-1.433, 4.406, 16.885], [-4.227, 5.82, 17.176], [1.024, 5.22, 18.698], [-2.136, 6.793, 19.039], [-0.499, 2.214, 18.738], [-3.539, 3.666, 19.041]]}}], "notes_on_the_results": {"notes": ["the search could add or remove atoms at the chemical potentials given, as if from a reservoir, and the interface energy includes what that gained; had the two crystals been their only source, with pure elements left over, the same cells would give 2.41 J/m², or less if those elements reacted in turn"]}, "run_times": ["structure search with the learned potential PET-MAD, 2 runs (123 to 150 atoms): 469 to 1,224 s each on 16 vCPUs (AMD EPYC, Intel Xeon).", "r²SCAN relaxation in our DFT code, 2 runs (123 to 150 atoms): 141 to 169 s each on 16 vCPUs (Intel Xeon).", "r²SCAN single point in our DFT code (150 atoms): 537 s on 16 vCPUs (Intel Xeon).", "r²SCAN single point in our DFT code (123 atoms): 117 s on 16 vCPUs (Intel Xeon)."]}